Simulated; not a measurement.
{"material": "Al0.75Sc0.25N with O on 6.25% of the anion sites and compensating vacancies on 2.08% of the cation sites, as a (0001) film at +1% biaxial strain", "series": ["Al0.75Sc0.25N with 3 O on anion sites and 1 cation vacancy, in a cell of 48 formula units, as a film: the strain changes"], "method": "Plane-wave PAW DFT in our DFT code, with static nuclei, in a neutral periodic cell of 48 formula units, Al35Sc12N45O3. Structures were searched with the learned potential PET-MAD, which also proposed the steps, and relaxed on r²SCAN+rVV10's forces at the k-point (¼, ¼, ¼). Values in r²SCAN, PBEsol and LDA are each relaxed again in that functional, on its own lattice, and HSE06's are single points on the r²SCAN+rVV10 structures. Energies, gaps and charges are taken on four k-points that include Γ, after a search for lower electronic states, which also tries spin in the main method, and in the others if the gap is narrow. A gap is between the last filled and the first empty level there, a defect's included. The smooth cutoff is centred at 570 eV, or 510 eV in HSE06. The film is a bulk cell with no surfaces, whose plane is held at this strain from the same composition's stress-free wurtzite phase (positive is tensile). Its height is free. The cations are in one fixed quasi-random arrangement. Coordinations are Hoppe's effective ones, with their weighted bond lengths. The dopants' and vacancies' sites aren't searched again in the reversed state, so it can differ in energy. Uniform reversal is a climbing elastic band on which the columns of atoms along c are held in step. The atoms are otherwise free. A barrier is its top over the starting state. That top wasn't tested for a second unstable direction, so a lower way may lie beside it. The polarisation is half the charge that a reversal moves along c, by Berry phases. Those phases, and the images' and the reversed state's energies, are at (¼, ¼, ¼). The steepest slope is the field along c at which the band's own path would run downhill throughout. Nothing is relaxed in a field, so it only estimates the intrinsic coercive field. Real films switch by nuclei and moving walls, at lower fields. The free path holds no atoms, and its barrier depends on the cell's size. It was searched with PET-MAD, on which its way between the saddles rests. The other methods have only the saddle that is highest in the main one.", "known_errors": ["The checks against measurements give mean differences, for r²SCAN+rVV10 unless another method is named. Our marks were set beforehand. A value's is in brackets, and changes between compositions or stresses have to be within 50% of their size, with 80% going the right way.", "The polarisation, against the remanent one of AlScN, AlBN, AlYN, AlGdN, GaScN and ZnMgO films: 7% off on 15 values (mark 10%); the changes are 37% off; 6 of 6 go the right way. This met our marks.", "The steepest slope of a uniform reversal's energy against its polarisation, in stress-free cells, against alloy films' coercive fields: 4.0 times as large on 9 values (mark 50%). This missed our marks. In clamped AlScN it's 6 times. Films switch by nuclei and moving walls.", "That slope's relative changes, against those of coercive fields: the changes are 39% off; 12 of 14 go the right way. This met our marks.", "Barriers have no measured values. Other dopants weren't checked, nor the effects of vacancies.", "VASP's r²SCAN+rVV10 differs by 1% on 6 barriers (of 228 meV per formula unit on average).", "In undoped crystals, on 24 barriers (of 409 meV per formula unit on average), the differences from the RPA are 3% for r²SCAN+rVV10, 4% for r²SCAN, 8% for PBEsol, 4% for LDA and 2% for HSE06.", "The free path is searched twice, the second time harder, and the lower sound one is kept. ", "Our DFT code warns that the Berry phases' mesh is coarse, but 2×2×4 k-points changed 7 polarisations by 0.2% at most.", "Another quasi-random arrangement of the dopants changed 12 uniform barriers by 4% on average, and 19 meV per formula unit at most."], "starting_state": {"r²SCAN+rVV10": {"a_A": 3.254, "c_A": 4.951, "c_over_a": 1.522, "mean_u": 0.3974, "least_and_most_buckling_of_a_column_A": [0.06, 0.63], "volume_per_cation_site_A3": 22.69, "by_element": {"Al": {"coordination": 4.0, "bond_A": 1.903, "bader_charge_e": 2.5}, "Sc": {"coordination": 4.1, "bond_A": 2.083, "bader_charge_e": 1.91}, "N": {"coordination": 3.8, "bond_A": 1.936, "bader_charge_e": -2.34}, "O": {"coordination": 2.7, "bond_A": 1.877, "bader_charge_e": -1.6}}, "mean_stress_in_the_plane_GPa": 3.3}, "gap_eV": {"r²SCAN+rVV10": 3.66, "HSE06": 4.57}}, "uniform_reversal": {"by the layered hexagonal structure": {"motion": "Each buckled layer flattens, and buckles the other way.", "barrier_meV_per_formula_unit": {"r²SCAN+rVV10": 219.8, "r²SCAN": 229.4, "PBEsol": 181.0, "LDA": 176.0, "HSE06": 221.4}, "polarisation_uC_per_cm2": {"r²SCAN+rVV10": 107.0, "r²SCAN": 107.4, "PBEsol": 105.4, "LDA": 106.2}, "steepest_slope_as_a_field_there_and_back_MV_per_cm": {"r²SCAN+rVV10": [23.8, 22.2], "r²SCAN": [24.6, 22.8], "PBEsol": [20.1, 18.8], "LDA": [20.2, 18.8]}, "reversed_state's_energy_meV_per_formula_unit": {"r²SCAN+rVV10": 10.3, "r²SCAN": 10.3, "PBEsol": 8.9, "LDA": 8.9}, "r²SCAN+rVV10": {"anions'_mean_travel_against_the_cations_A": 1.024, "effective_charge_of_an_anion_over_that_travel_e": -2.96, "images": {"charge_switched_uC_per_cm2": [0.0, 6.7, 16.2, 29.1, 47.6, 74.3, 107.1, 138.5, 166.4, 186.0, 198.5, 207.4, 214.0], "energy_meV_per_formula_unit": [0.0, 10.2, 39.6, 82.9, 137.4, 193.8, 219.5, 196.2, 138.8, 82.4, 43.3, 19.0, 10.3], "largest_force_left_eV_per_A": 0.03}}, "top": {"r²SCAN+rVV10": {"a_A": 3.254, "c_A": 4.414, "c_over_a": 1.357, "mean_u": 0.5003, "least_and_most_buckling_of_a_column_A": [-0.01, 0.0], "volume_per_cation_site_A3": 20.23, "by_element": {"Al": {"coordination": 3.7, "bond_A": 1.871, "bader_charge_e": 2.52}, "Sc": {"coordination": 4.5, "bond_A": 2.049, "bader_charge_e": 1.87}, "N": {"coordination": 3.8, "bond_A": 1.909, "bader_charge_e": -2.35}, "O": {"coordination": 2.6, "bond_A": 1.872, "bader_charge_e": -1.62}}, "mean_stress_in_the_plane_GPa": -20.5}, "gap_eV": {"r²SCAN+rVV10": 2.27, "HSE06": 3.1}}}}, "lowest_free_path_found": {"search": "PET-MAD relaxed 10 paths, towards 1 reversed state. The one that was kept, by its r²SCAN+rVV10 top, began as the route by the layered hexagonal structure, taken by single columns. It has 19 high summits in PET-MAD, of which r²SCAN+rVV10 refined 1.", "barrier_meV_per_formula_unit": {"r²SCAN+rVV10": 63.4, "r²SCAN": 61.7, "PBEsol": 60.4, "LDA": 62.1, "HSE06": 61.5}, "r²SCAN+rVV10": {"barrier_eV_per_cell": 3.04, "barrier_over_the_lowest_uniform_one": 0.29, "columns_at_the_top": {"under a fifth of the way": 8, "on their way": 2, "over four fifths of the way": 14}}, "top": {"r²SCAN+rVV10": {"a_A": 3.254, "c_A": 4.965, "c_over_a": 1.526, "mean_u": 0.5271, "least_and_most_buckling_of_a_column_A": [-0.61, 0.59], "volume_per_cation_site_A3": 22.76, "by_element": {"Al": {"coordination": 3.9, "bond_A": 1.893, "bader_charge_e": 2.5}, "Sc": {"coordination": 4.1, "bond_A": 2.081, "bader_charge_e": 1.91}, "N": {"coordination": 3.8, "bond_A": 1.927, "bader_charge_e": -2.35}, "O": {"coordination": 2.7, "bond_A": 1.881, "bader_charge_e": -1.6}}, "mean_stress_in_the_plane_GPa": 1.5}, "gap_eV": {"r²SCAN+rVV10": 3.3, "HSE06": 4.18}}}, "changes": {"from": "Al0.75Sc0.25N with O on 6.25% of the anion sites and compensating vacancies on 2.08% of the cation sites, as a (0001) film at 0% biaxial strain", "the barrier to uniform reversal by the layered hexagonal structure, in meV per formula unit": {"r²SCAN+rVV10": -63.2, "r²SCAN": -62.5, "PBEsol": -60.8, "LDA": -63.1, "HSE06": -62.5, "methods_agree_on_the_sign": "yes"}, "the barrier on the lowest free path found, in meV per formula unit": {"r²SCAN+rVV10": -8.9, "r²SCAN": -8.3, "PBEsol": -8.6, "LDA": -9.3, "HSE06": -8.4, "methods_agree_on_the_sign": "yes"}, "the polarisation that reverses by the layered hexagonal structure, in μC/cm²": {"r²SCAN+rVV10": -5.7, "r²SCAN": -5.5, "PBEsol": -6.1, "LDA": -6.5, "methods_agree_on_the_sign": "yes"}}, "r²SCAN+rVV10_structure_at_the_top_by_the_layered_hexagonal_structure": {"cell_A": [[9.761, 0.0, 0.0], [0.0, 11.271, 0.0], [0.0, 0.0, 8.828]], "fractional_positions": {"Al": "0.9965 0.0045 0.9740; 0.1521 0.2522 0.9752; 0.9967 0.1634 0.2263; 0.1646 0.4134 0.2251; 0.9966 0.0010 0.4732; 0.1545 0.2501 0.4716; 0.9914 0.1663 0.7213; 0.1551 0.4163 0.7196; 0.9962 0.4979 0.9709; 0.0031 0.6680 0.2274; 0.1623 0.9190 0.2275; 0.9949 0.5008 0.4756; 0.1640 0.7496 0.4726; 0.9961 0.6650 0.7193; 0.1597 0.9172 0.7192; 0.3270 0.1732 0.2247; 0.4987 0.4134 0.2268; 0.5040 0.2498 0.4748; 0.5102 0.7486 0.9679; 0.5021 0.9201 0.2257; 0.5054 0.7497 0.4777; 0.5061 0.9156 0.7212; 0.8345 0.2508 0.9719; 0.6665 0.1628 0.2306; 0.6722 0.9984 0.4743; 0.8312 0.2485 0.4766; 0.6708 0.1637 0.7197; 0.8363 0.4154 0.7235; 0.6766 0.5053 0.9700; 0.8380 0.7492 0.9718; 0.8392 0.9183 0.2306; 0.6722 0.5011 0.4799; 0.8384 0.7517 0.4754; 0.6778 0.6711 0.7215; 0.8382 0.9163 0.7169", "Sc": "0.1606 0.7502 0.9730; 0.3312 0.0009 0.9753; 0.5016 0.2570 0.9792; 0.3339 0.9989 0.4724; 0.3240 0.1722 0.7230; 0.5023 0.4220 0.7277; 0.3358 0.6571 0.2154; 0.3280 0.4911 0.4723; 0.3336 0.6644 0.7266; 0.6758 0.9966 0.9739; 0.8357 0.4130 0.2250; 0.6719 0.6702 0.2261", "N": "0.0005 0.0022 0.2269; 0.1574 0.2494 0.2199; 0.9953 0.1641 0.4745; 0.1444 0.4090 0.4708; 0.9986 0.0032 0.7206; 0.1439 0.2566 0.7277; 0.9926 0.1663 0.9735; 0.0118 0.5070 0.2189; 0.1610 0.7554 0.2244; 0.0007 0.6638 0.4756; 0.1533 0.9122 0.4721; 0.9968 0.5015 0.7274; 0.1537 0.7543 0.7215; 0.9884 0.6574 0.9715; 0.1530 0.9235 0.9745; 0.3327 0.0039 0.2258; 0.5004 0.2472 0.2286; 0.3281 0.1827 0.4707; 0.5172 0.4118 0.4794; 0.3327 0.9888 0.7214; 0.5105 0.2443 0.7246; 0.3174 0.1790 0.9774; 0.3320 0.4790 0.2336; 0.5000 0.7608 0.2215; 0.3350 0.6763 0.4729; 0.5140 0.9119 0.4755; 0.3167 0.4903 0.7110; 0.5161 0.7524 0.7243; 0.5025 0.9071 0.9717; 0.6700 0.9981 0.2295; 0.8317 0.2369 0.2304; 0.6662 0.1633 0.4740; 0.8335 0.4158 0.4785; 0.6725 0.9990 0.7191; 0.8302 0.2504 0.7184; 0.6766 0.1714 0.9762; 0.8344 0.4136 0.9701; 0.6567 0.4949 0.2210; 0.8494 0.7576 0.2304; 0.6721 0.6664 0.4776; 0.8355 0.9168 0.4746; 0.6834 0.5095 0.7289; 0.8385 0.7536 0.7171; 0.6742 0.6690 0.9704; 0.8495 0.9081 0.9732", "O": "0.1441 0.4087 0.9745; 0.5187 0.4296 0.9775; 0.3486 0.6756 0.9700"}}, "run_times": ["one route's r²SCAN+rVV10 relaxations and elastic bands in our DFT code, with starts and steps from PET-MAD (95 atoms): 690 s on 8 vCPUs (AMD EPYC 9755).", "a search for paths with PET-MAD, and its r²SCAN+rVV10 saddles in our DFT code, 2 runs (95 atoms): 2,017 to 4,542 s each on 16 vCPUs (Intel Xeon 6975P-C).", "r²SCAN+rVV10 single points in our DFT code, with a search for lower electronic states and Bader charges (95 atoms): 441 s on 8 vCPUs (AMD EPYC 9755).", "the phases, bands and saddle relaxed again in r²SCAN, in our DFT code, with steps from PET-MAD (95 atoms): 392 s on 8 vCPUs (AMD EPYC 9755).", "r²SCAN single points in our DFT code, with a search for lower electronic states (95 atoms): 270 s on 8 vCPUs (AMD EPYC 9755).", "the phases, bands and saddle relaxed again in PBEsol, in our DFT code, with steps from PET-MAD (95 atoms): 334 s on 8 vCPUs (AMD EPYC 9755).", "PBEsol single points in our DFT code, with a search for lower electronic states (95 atoms): 59 s on 8 vCPUs (AMD EPYC 9755).", "the phases, bands and saddle relaxed again in LDA, in our DFT code, with steps from PET-MAD (95 atoms): 442 s on 8 vCPUs (AMD EPYC 9755).", "LDA single points in our DFT code, with a search for lower electronic states (95 atoms): 40 s on 8 vCPUs (AMD EPYC 9755).", "HSE06 single points in our DFT code, with a search for lower electronic states (95 atoms): 25 s on one H100.", "r²SCAN+rVV10 single points in our DFT code, with a search for lower electronic states and Berry phases (95 atoms): 486 s on 8 vCPUs (AMD EPYC 9755).", "r²SCAN single points in our DFT code, with a search for lower electronic states and Berry phases (95 atoms): 550 s on 8 vCPUs (AMD EPYC 9755).", "PBEsol single points in our DFT code, with a search for lower electronic states and Berry phases (95 atoms): 104 s on 8 vCPUs (AMD EPYC 9755).", "LDA single points in our DFT code, with a search for lower electronic states and Berry phases (95 atoms): 103 s on 8 vCPUs (AMD EPYC 9755)."]}